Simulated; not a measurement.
{"formula": "BaRh6Ga12", "space_group": "R-3m", "property": "optical response and colour of a metal", "method": {"name": "r²SCAN", "program": "dft", "known_error": "In our tests on 21 metals, its reflectance near 633 nm missed the measured one by 4 percentage points in the median, but by 19 to 28 in copper, TiN and AuAl₂, and in an earlier test by 38 in VN."}, "notes": ["The spectrum is that of independent particles, without local fields or spin–orbit coupling. The free electrons' damping isn't calculated, but taken as 0.1 eV. The transitions between bands are smeared by 0.1 eV, and their lifetimes, which would smooth peaks and dips, are left out.", "A reflectance is a flat surface's at normal incidence, and the colour is that of its mirror reflection in daylight. They and ε are means over polarisations. The film is free-standing and has that mean ε, and the sunlight is AM1.5G. The sphere is far smaller than the wavelength, and a value for a range is a mean over photon energy.", "The lowest plasmon is taken as the first energy at which ε₁ rises through zero with an ε₂ under 2, or under 5 if that zero is sharp. The strongest peak of energy loss can lie far higher. Over 8 eV ε₁ often grazes zero, so the plasmon can be many eV wide, and another zero could have counted. Its energy hasn't been tested against measurement."], "values": {"unscreened_plasma_energy_of_free_electrons_eV": 3.34, "least_unscreened_plasma_energy_over_polarisations_eV": 3.04, "polarisation_of_plasmon_and_onset": "across c", "lowest_plasmon_eV": 14.51, "interband_onset_eV": null, "reflectance_percent": {"450 nm": 49, "550 nm": 49, "633 nm": 54, "650 nm": 55}, "permittivity_at_633_nm": {"ε1": -0.53, "ε2": 20}, "interband_ε2": {"0.5 eV": 57, "0.75 eV": 45, "1 eV": 33, "1.25 eV": 25, "1.5 eV": 18, "2 eV": 19, "3 eV": 13, "5 eV": 9.4}, "plasmonic_quality_−ε1/ε2_at_633_nm": 0.03, "colour_CIELAB": {"L*": 76, "a*": 2, "b*": 1, "C*": 2}, "sunlight_absorbed_by_an_opaque_piece_percent": 44, "daylight_through_a_10_nm_film_percent": 26, "width_of_hyperbolic_range_eV": 0.0, "absorption_of_a_small_sphere_in_water_um2_per_um3": {"400 to 700 nm": 16, "700 to 1350 nm": 5.9}, "mean_interband_ε2_from_800_to_2500_nm": 34}, "structure": {"cell": {"a": 11.382, "c": 8.653}, "sites": [["Ba", "3a", 0, 0, 0], ["Rh", "18h", 0.1374, 0.8626, 0.5907], ["Ga", "18g", 0.3829, 0, 0.5], ["Ga", "18h", 0.0948, 0.9052, 0.3211]], "relaxed_in": "r²SCAN", "starting_structure": "a calculated one from the Alexandria database"}, "ground_state": {"method": "r²SCAN", "program": "dft", "energy_above_hull_meV_per_atom": 20, "magnetic_order": "none"}, "notes_on_the_results": {"notes": ["The free electrons' plasma energy is 3.34 eV (3.5 across c and 3.0 along c). The plasmon is given for light polarised across c, where the crystal conducts best. That polarisation's ε₁ first rises through zero at 1.37 eV, but with an ε₂ of 19 that is too damped to count as a plasmon. The lowest zero that is sharp, or has little loss, is the plasmon at 14.51 eV.", "For light polarised across c, the ε₂ of the transitions between bands is already over 1 at 0.3 eV, the lowest energy that is looked at, so no onset is given. A clear window, in which it stays under 1 just above the plasmon, is looked for only where the plasmon lies under 5 eV.", "At 633 nm, depending on the polarisation, it reflects 55% across c and 51% along c, a contrast of 4 points.", "The absorption of a small sphere of it in water has no strong, clear peak between 0.5 and 5 eV, but rises to 55 μm² per μm³ by 5 eV. The sphere's plasmon needs ε₁ near −3.5 and a small ε₂.", "From 2.41 eV to 4.03 eV, ε₁ is negative for one polarisation and positive for another, and that is the widest of several such stretches. But to count as hyperbolic it has to be larger in size than ε₂ in both, and no such range is 0.05 eV wide. Within that stretch it comes nearest at 2.72 eV, where ε is −2.2 + 15i across c and 2.5 + 14i along c."]}, "run_times": {"this_property": ["r²SCAN single point with independent-particle optics (19 atoms, 6×6×6 k-mesh, 266 bands, k·p interpolation between the k-points): 59 s on 16 vCPUs (AMD EPYC)."]}}